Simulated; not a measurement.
{"formula": "YPdF5", "space_group": "P-1", "property": "lattice thermal conductivity", "of": {"temperature_K": 600}, "method": {"name": "the phonons' Boltzmann equation with three-phonon, four-phonon and isotope scattering, and wave-like tunnelling between branches, on forces from r²SCAN", "program": "The DFT code, phono3py 4.13 and FourPhonon 1.3, with our own scripts for the force constants", "known_error": "In our tests near 300 K, some in PBEsol, crystals that were too anharmonic for this method or had imaginary modes came out at 0.3 to 4 times the measured value."}, "notes": ["The crystal is taken as perfectly ordered, and any mixing of its elements on one kind of site, as in a solid solution, would usually lower the conductivity, and greatly if their masses differ widely.", "An element's sites are numbered in the order in which the structure lists them.", "Wavevectors q are in the reciprocal axes of the conventional cell.", "The remaining notes are on the crystal's structure and ground state.", "In our tests on compounds of Rh, Ir, Pd, Pt or Au with oxygen or a halogen, the gap in r²SCAN was typically 30 to 50% narrower than HSE06's, which may itself be too wide."], "caution": "Some of these results are doubtful; see the notes after them.", "structure": {"cell": {"a": 4.328, "b": 5.087, "c": 5.772, "alpha": 91.44, "beta": 99.2, "gamma": 112.87}, "sites": [["Y", "1a", 0, 0, 0], ["Pd", "1g", 0, 0.5, 0.5], ["F", "1d", 0.5, 0, 0], ["F", "2i", 0.1351, 0.3835, 0.8107], ["F", "2i", 0.1772, 0.252, 0.3438]], "relaxed_in": "r²SCAN", "starting_structure": "a calculated one from the Alexandria database"}, "values": {"conductivity_W_per_m_K": null}, "ground_state": {"method": "r²SCAN", "program": "dft", "energy_above_hull_meV_per_atom": 117, "magnetic_order": "none"}, "notes_on_the_results": {"notes": ["The conductivity isn't settled, since at 600 K the calculated widths of its phonons are on average 23.4% of their frequencies, counting none as over 100%, and we trust this perturbation theory only up to 8%. Without four-phonon scattering, whose calculated rates are unsure once they are so high, the mean width would be 11.3%. The fitted force constants give no imaginary phonon.", "The solution itself came to 0.95 W/(m K), as a mean over directions. That and the figures below may be far off, and count as no values. In our tests, crystals that were too anharmonic mostly came out at 0.4 to 0.9 times their measured conductivities, but CuI at 4 times. The force constants were fitted to the forces in 206 randomly displaced supercells, with Born charges found by perturbation theory with r²SCAN.", "By direction, the solution came to 0.99 W/(m K) along a, 0.98 along b and 1.17 along c, and its principal values are 0.54, 1.10 and 1.23. The lowest lies 32° from the normal to b and c.", "The heat capacity is 2.42 MJ/(m³ K). In displacements as large as classical thermal motion's, the cubic forces are 29% of the harmonic ones. The strongest bonds set that figure, which says little of a loosely held atom. Over all the modes, most of which carry little heat, the phonons' widths are on average 23.4% of their frequencies, and would be 11.3% without four-phonon scattering. Four-phonon collisions make 41% of the scattering of those that carry the heat.", "Half of the heat is carried by phonons below 76 cm⁻¹, and nine tenths below 314, in a spectrum that reaches 606 and whose widest gap runs from 359 to 439. Half is carried by free paths of over 0.61 nm, in modes that hold 4.8% of the heat capacity. Half is carried by phonons that are faster than 2.2 km/s, and half by those that live longer than 0.23 ps. These medians follow whichever modes still carry the heat, so more scattering can raise them. Those figures are of the mean over directions. In the worst one, half of the heat is carried by modes that hold 3.4% of the heat capacity, and the carriers' velocities have a median component that way of 1.2 km/s, and their lifetimes a median of 0.17 ps. In the best, those are 2.1%, 2.0 km/s and 0.27 ps.", "By frequency, in steps of 100 cm⁻¹ from zero, the shares of the heat are 56, 20, 13, 4, 3 and 5%. By branch, counted from the lowest at each wavevector, the first 6 carry 14, 18, 16, 8, 2 and 3%, and the other 15 together 39%.", "These are the 8 modes with the largest shares of the heat on this mesh of 1,573 wavevectors, each with its number of equivalent wavevectors, its frequency, speed and lifetime, and their joint share: branch 3 at q = (0, 0, 1/11), ×2, 21 cm⁻¹, 4.3 km/s, 5.5 ps, 1.9%; branch 3 at q = (0, 1/11, 0), ×2, 17 cm⁻¹, 3.5 km/s, 6.2 ps, 1.6%; branch 2 at q = (1/13, 0, 0), ×2, 8 cm⁻¹, 1.6 km/s, 17 ps, 0.9%; branch 2 at q = (0, 0, 1/11), ×2, 16 cm⁻¹, 3.2 km/s, 4.7 ps, 0.9%; branch 2 at q = (1/13, −1/11, 0), ×2, 20 cm⁻¹, 3.0 km/s, 4.0 ps, 0.8%; branch 2 at q = (1/13, 0, −1/11), ×2, 20 cm⁻¹, 3.0 km/s, 4.3 ps, 0.8%; branch 1 at q = (0, 0, 1/11), ×2, 8 cm⁻¹, 1.6 km/s, 17 ps, 0.8%; branch 2 at q = (0, 1/11, −1/11), ×2, 14 cm⁻¹, 2.3 km/s, 7.1 ps, 0.7%. The modes nearest Γ also stand for the longer waves that the mesh misses, so their shares, and those of the lowest frequencies, depend on the mesh. The four-phonon rates are sampled at random, so the lifetime and share of a mode that is scattered mostly that way can be far off.", "It would be 38% higher without four-phonon scattering, the same with one isotope of each element, and 1% lower by relaxation times, which treat every collision as resisting the flow. Tunnelling between modes gives 58% of it, or 0.55 W/(m K), which is left out of the shares of the heat above. Our own correction for the longest sound waves, which phono3py's mesh samples poorly, gives 3% of the conductivity. In grains of 100 nm, whose walls scatter every phonon, it is 0.94 W/(m K), or 99% as much. That includes 0.55 W/(m K) of tunnelling, which was calculated again with the walls' scattering added to the modes' widths. Of the heat in those grains, tunnelling aside, half is carried below 79 cm⁻¹ and nine tenths below 318, and the lowest three branches carry 46%. With tunnelling, the conductivity within such a grain is 0.97 W/(m K) along a, 0.97 along b and 1.14 along c. Tunnelling isn't calculated again for the mean values without four-phonon scattering and with one isotope of each element, but is held at 0.55 W/(m K).", "By the fitted force constants, the lowest optical mode at Γ is 68 cm⁻¹, moving the atoms mostly along a, with 54% of its kinetic energy on Y, 26% on Pd and 20% on F; and the lowest mode of the waves that double the cell, at q = (1/2, 0, 0), is 29 cm⁻¹, with 41% of its kinetic energy on Pd, 32% on Y and 27% on F (14% on F2 and 13% on F3). Under 40 cm⁻¹ the fit can be off by tens of cm⁻¹, and can hide a weak instability. A mode can be low because its atoms are heavy, so these shares needn't show which atom is held most loosely.", "At 600 K its phonons are strongly damped. Heat then also shifts their frequencies, which is left out, and can change the value by a third or more.", "A separate calculation of its harmonic spectrum, by frozen waves, found no imaginary mode at its own wavevectors."]}, "run_times": {"this_property": ["Drawing of randomly displaced supercells: 1 s on 4 vCPUs (AMD EPYC).", "r²SCAN single point, 184 runs: from 7 s (21 atoms, 18 k-points) to 37 s (21 atoms, 40 k-points) on 4 vCPUs, summing to 51 min.", "r²SCAN single point, 26 runs: from 5 s to 11 s (both of those: 35 atoms, 16 k-points) on 16 vCPUs (AMD EPYC), summing to 3.1 min.", "r²SCAN DFPT permittivity and Born charges with their ground state (7 atoms, 140 k-points, further k-points of its own for the field's response): 10 s on 16 vCPUs (AMD EPYC).", "phono3py and FourPhonon, phonon Boltzmann transport with three-phonon scattering and randomly sampled four-phonon processes, after a fit of force constants to given forces (7 atoms, 1,573 three-phonon q-points): 6.8 min on 16 vCPUs (Intel Xeon).", "Together these used 6.1 vCPU-hours."]}}